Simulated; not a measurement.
{"formula": "Zn3Sn", "space_group": "P-1", "property": "Bader charges", "method": {"name": "r²SCAN, with Bader's analysis of the density", "program": "our DFT code", "known_error": "In our tests on over 100 crystals, our DFT code's and VASP's mean charges of an element differed by 0.01 e in the median, and by about 0.3 e at most, in perchlorates, where our DFT code's match a calculation with all the electrons."}, "notes": ["Sites are numbered by element in the order of the structure's list, and are given only where an element's atoms differ by 0.05 e or more.", "A Bader charge is not an oxidation state: in a salt it's usually smaller, and in an alloy it also counts how the atoms share the space.", "Our own script averages the atoms' charges, and gives any maximum of the density on a bond between two like atoms of a non-metal or metalloid to those atoms.", "Electrons between the atoms, as in an electride, count as an atom's unless the density has a maximum there.", "The values leave out spin–orbit coupling.", "The remaining notes are on the crystal's structure and ground state.", "r²SCAN puts grey tin, the reference for Sn, about 0.1 eV per atom too far below white tin, the metal (against the real difference in Mehl et al., arXiv:2010.07168). So a metal's formation energy can be about 0.1 eV too high for each Sn atom, as our fit to measured intermetallics also finds, with a wide scatter. That changes its energy above the hull only where elemental Sn is a competing phase."], "caution": "The crystal's structure or ground state is in some doubt; see the notes after the results.", "structure": {"cell": {"a": 4.467, "b": 5.061, "c": 7.079, "alpha": 92.93, "beta": 104.86, "gamma": 91.79}, "sites": [["Zn", "2i", 0.1333, 0.1424, 0.1653], ["Zn", "2i", 0.3728, 0.1426, 0.8582], ["Zn", "2i", 0.3333, 0.6316, 0.7665], ["Sn", "2i", 0.2224, 0.6675, 0.3566]], "relaxed_in": "r²SCAN", "starting_structure": "a calculated one from the Alexandria database"}, "values": {"mean_charges_e": {"Zn": -0.01, "Sn": 0.02}, "charges_of_unlike_sites_e": {"Zn1": 0.02, "Zn2": 0.02, "Zn3": -0.05}, "mean_basin_volumes_Å3": {"Zn": 16.6, "Sn": 27.4}}, "ground_state": {"method": "r²SCAN", "program": "our DFT code", "energy_above_hull_meV_per_atom": 78, "magnetic_order": "none"}, "notes_on_the_results": {"notes": ["The remaining notes are on the crystal's structure and ground state.", "The crystal's relaxation moved far from the starting structure."]}, "run_times": {"this_property": ["Our DFT code, r²SCAN single point with Bader charges (8 atoms, 600 k-points): 19 s on 16 vCPUs (AMD EPYC)."]}}